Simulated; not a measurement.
{"formula": "Ti6InAl", "space_group": "P-6m2", "property": "magnetic moments under pressure", "method": {"name": "r²SCAN, from cells of slightly less and more volume with the shape and atoms relaxed, at 0 K", "program": "dft", "known_error": "In our tests of r²SCAN on three strongly magnetic metals, the net moment's fall with pressure was within 12% of the measured one in two of them, but three times too small in YFe₂, and in 29 crystals whose d ln m/d ln V was 1 or more, another meta-GGA found no magnetic order in half, and typically differed by a factor of two in the rest."}, "structure": {"cell": {"a": 5.827, "c": 4.731}, "sites": [["Ti", "3j", 0.4971, 0.5029, 0], ["Ti", "3k", 0.8325, 0.1675, 0.5], ["In", "1a", 0, 0, 0], ["Al", "1d", "1/3", "2/3", 0.5]], "relaxed_in": "r²SCAN", "starting_structure": "a calculated one from the Open Quantum Materials Database"}, "values": {"log_moment_slope_with_log_volume": 5.69, "hydrostatic_bulk_modulus_GPa": 111}, "ground_state": {"method": "r²SCAN", "program": "dft", "energy_above_hull_meV_per_atom": 16, "magnetic_order": "ferrimagnetic"}, "notes_on_the_results": {"notes": ["With 2% less and more volume (steps of 0.02 in ln V), and the shape and atoms relaxed, in the same magnetic order, the pressure changes by +2.30 and −2.13 GPa, which is a bulk modulus of 111 GPa. Each 1% of volume changes a by 0.33% and c by 0.35%.", "The integral of the spin density's size, which is 0.37 μB per atom, changes by −11.57% when squeezed and by +11.18% when stretched, so d ln m/d ln V is 5.69. The net moment changes by −0.007 and +0.007 μB per formula unit.", "The remaining notes are on the crystal's structure and ground state.", "Its opposed Ti moments are equal, as in an antiferromagnet, and it counts as ferrimagnetic only because no symmetry relates their sites. Only some starts reach its moments, and DFT often gives such a metal moments that the real one lacks, so this one's may not be real."]}, "run_times": {"this_property": ["r²SCAN relaxation in a fixed cell, 5 runs (8 atoms, 891 k-points, spin-polarised): from 17 s (1 step) to 29 s (3 steps) on 16 vCPUs (AMD EPYC), summing to 1.9 min."]}}